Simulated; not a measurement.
{"formula": "BaHgSe2", "space_group": "Pmc2_1", "property": "point defect", "of": {"defect": "Hg vacancy", "site": ["Hg", "2b", 0.5, 0.1433, 0.5066]}, "method": {"name": "r²SCAN+rVV10 supercell at one k-point, searched from several starting structures in PBEsol, corrected for its size, and set against HSE06's band edges", "program": "VASP 6.6.1, with our DFT code for the band edges and the permittivity, and pydefect 0.10.1 for the correction", "known_error": "This sort of defect wasn't checked systematically, but donors' levels deeper than 0.1 eV were 0.4 eV from measured ones on average, and anion vacancies' 0.6 eV, and localised holes were up to 0.8 eV too deep; formation energies were 0.5 eV off for Schottky and Frenkel pairs, nearly all in halides, and a like calculation of neutral oxygen vacancies was 0.8 eV off."}, "notes": ["Charges from +4 to −2 were calculated, in a supercell of 64 atoms whose images lie 11.6 Å apart. There, at one mean-value k-point, away from Γ, VASP relaxed 40 defect structures with PBEsol, and then, with r²SCAN+rVV10, the best at each charge that the defect held. A relaxation stops, often at its first step in the second functional, once it is predicted to gain under 4 meV more in the first or 8 meV in the second, and that gain is counted. One that runs out of steps may have up to 50 meV left. The size correction (after Kumagai and Oba) uses a static permittivity of 13.6 to 16.4 by axis. Of two sites it is on the one that is lowest at a charge of −2, by 0.15 eV in PBEsol. Its other charges were started only there, and on another site its levels may differ.", "At a charge of 0 or above, the vacancy's holes can bond the anions around it in many ways. So further starting structures brought those anions together, or moved one towards the empty site. The most promising new structures, if any, were also relaxed in r²SCAN+rVV10, and count where it finds them clearly lower. A still lower one isn't ruled out.", "The remaining notes are on the crystal's structure and ground state.", "Without spin–orbit coupling, a narrow gap in r²SCAN+rVV10 of a compound of Sb, Te, Hg or Tl can be too wide as well as too narrow."], "caution": "Some of these results are doubtful; see the notes after them.", "structure": {"cell": {"a": 4.374, "b": 14.906, "c": 7.608}, "sites": [["Ba", "2a", 0, 0.1012, 0], ["Ba", "2a", 0, 0.3916, 0.3201], ["Hg", "2b", 0.5, 0.1433, 0.5066], ["Hg", "2b", 0.5, 0.3515, 0.8395], ["Se", "2a", 0, 0.2263, 0.621], ["Se", "2b", 0.5, 0.0164, 0.2755], ["Se", "2b", 0.5, 0.2603, 0.1116], ["Se", "2b", 0.5, 0.4701, 0.6113]], "relaxed_in": "r²SCAN+rVV10", "starting_structure": "a measured one from the Crystallography Open Database"}, "values": {"host_band_gap_eV": 1.56, "stable_charges": null, "transition_levels": [{"charges": "+4/+3", "above_valence_band_eV": null, "below_conduction_band_eV": null}, {"charges": "+3/+2", "above_valence_band_eV": null, "below_conduction_band_eV": null}, {"charges": "+2/-1", "above_valence_band_eV": 0.53, "below_conduction_band_eV": 1.04}, {"charges": "-1/-2", "above_valence_band_eV": 0.77, "below_conduction_band_eV": 0.79, "kind": "hole localised at the defect"}], "formation_energy_with_fermi_level_at_valence_band_top_eV": {"+4": 0.21, "+3": null, "+2": 0.34, "+1": 1.25, "0": 1.41, "-1": 1.91, "-2": 2.69}, "formation_energy_with_fermi_level_in_mid_gap_eV": 1.12, "growth_for_these_energies": {"favours_the_defect": "most", "chemical_potentials_from_elements_at_0_K_eV": {"Hg": -0.45}, "in_equilibrium_with": ["solid Ba₂HgSe₃ (structure by analogy)", "solid Ba₂HgSe₅ (structure by analogy)"]}, "opposite_growth": {"chemical_potentials_from_elements_at_0_K_eV": {"Hg": 0.0}, "in_equilibrium_with": ["elemental Hg"], "adds_to_formation_energy_eV": 0.45}, "unpaired_electrons": {"+4": 0, "+2": 0, "-1": 1, "-2": 0}, "capture_of_a_carrier": {"charge_before": -1, "captures": "electron", "zero_phonon_line_eV": 0.79, "relaxation_energy_eV": 0.51, "mean_phonon_energy_meV": 14, "huang_rhys_factor": 36.9, "classical_barrier_to_nonradiative_capture_eV": 0.04, "emission_peak_if_radiative_eV": null, "emission_width_at_300_K_eV": null}}, "ground_state": {"method": "r²SCAN+rVV10", "program": "our DFT code", "energy_above_hull_meV_per_atom": 0, "magnetic_order": "none"}, "notes_on_the_results": {"notes": ["Aligned by the mean electrostatic potential, HSE06's valence-band top lies 0.25 eV below r²SCAN+rVV10's, and its conduction-band bottom 0.16 eV above r²SCAN+rVV10's, whose gap is 1.15 eV with the supercell's settings. These values leave out spin–orbit coupling, which narrows the ground state's gap by 0.08 eV. Unless it is said below, a deep level stays put while those edges move, so its depth changes by that edge's shift.", "The level (+3/+2) isn't settled: at a charge of +3, no state was found that holds its electron, but with a calculated band mass of 0.35 free-electron masses that would be bound too tightly for a hydrogen-like model. Whatever that state's energy, the charges +4 and +2 cross 0.06 eV above the valence-band top and 1.50 eV below the conduction-band bottom. The charge of +2 may not be stable at all, since the state at a charge of +3 may lie lower. The level (+2/−1) takes more than one electron at once (negative U), and there the charge +1 lies 0.39 eV higher and 0 lies 0.02 eV higher. At the level (−1/−2) the hole is localised on a pair of Se that were 3.96 Å apart. Its energy is taken from the orbital that it empties, in the distorted cell with that orbital filled, since r²SCAN would spread it out, and moves with the valence-band top from r²SCAN to HSE06.", "At a charge of −2, its 4 nearest Se (at first 2.58 to 3.14 Å away) move by under 0.05 Å on average. At a charge of +2, one Se atom nearby moves 2.5 Å, into the empty site, and then has 2 Se at 2.39 Å. At a charge of +4, one Se atom nearby moves 2.9 Å, into the empty site, and then has 3 Se at 2.36 to 2.41 Å. At a charge of −1 the defect has the localised hole. It is shared by two Se, which close from 3.96 to 3.53 Å and hold 43% and 26% of its orbital.", "At a charge of 0 it or the atoms near it can rearrange, but the best such structure that was found misses being stable by 0.02 eV where it comes nearest: one Se atom nearby moves 1.4 Å towards the site, and then has 1 Se at 2.41 Å and 1 Hg at 2.71 Å, while one other Se atom moves 0.8 Å towards the site.", "At a charge of −1 the defect can capture an electron from the conduction-band bottom, which frees 0.79 eV. The atoms then move, by 7.9 amu^½ Å in mass-weighted distance, and give 0.51 eV to phonons, so the emission peaks at 0.28 eV. Of that relaxation, 0.13 eV is the correction for the cell's size, mostly for the ions' polarisation beyond it. The motion and its forces are only those within the cell. By the forces that set off that motion, the phonons' mean energy is 14 meV, and so the Huang–Rhys factor is 37. That makes the band 0.20 eV wide at half its height in the cold, and 0.39 eV at 300 K. The two states' parabolas cross 0.04 eV up, which is the classical barrier to capture without light. Any error in HSE06's gap passes into these energies. Stiff modes rule the phonons' mean energy, so the Huang–Rhys factor is a lower bound. By these energies so much of what the capture frees goes to phonons that it would hardly give light, so its peak and width are only for information. In our tests in GaN, this method's emission peaks were 0.15 to 0.9 eV too low.", "These further numbers aren't settled. A state at a charge of +3 isn't counted, since this method can't put a further, loosely held hole on the same footing as the trapped first one. If it is counted, then by r²SCAN+rVV10's own states, at +4, +3, +2, +1, 0, −1 and −2, without the trapped one, (+4/+3) lies 0.06 eV above the valence-band top, and (+3/+2) lies 0.07 eV above the valence-band top.", "There is only a bound on the energy at a charge of +3, so the levels on either side aren't settled.", "These numbers aren't settled, and are only for information. The charges that came out stable are +4, +2, −1 and −2. With the Fermi level at the valence-band top, the formation energy came out at 1.52 eV or less at a charge of +3. A bound isn't a run's energy, but that of the next charge with a weakly bound carrier added. Counted from the valence-band top, the runs put the level (+4/+2) at 0.07 eV.", "With the Fermi level less than 0.22 eV below the conduction-band bottom its energy is below zero, so it would form until it had pushed the Fermi level back.", "At a charge of +4 it has in effect become Se on Hg's site beside a vacancy of Se. No barrier to that change was calculated, so a plain vacancy may persist, with other levels. Only the nearest neighbours are listed, so longer bonds may be left out."]}, "run_times": {"this_property": ["Our DFT code, r²SCAN single point, 2 runs (16 atoms): 19 s (24 k-points) and 53 s (80 k-points) on 4 vCPUs (AMD EPYC).", "Our DFT code, r²SCAN single point with band energies (16 atoms, 24 k-points, bands at 44 k-points): 22 s on 16 vCPUs (Intel Xeon).", "Our DFT code, r²SCAN single point with band energies, 2 runs (16 atoms, 24 k-points): 22 s (bands at 7 k-points) and 26 s (bands at 8 k-points) on 4 vCPUs (AMD EPYC).", "Our DFT code, HSE06 single point with band energies (16 atoms, 30 k-points, bands at 2 k-points): 3.6 min on 32 vCPUs (Intel Xeon).", "Our DFT code, r²SCAN single point with band energies (16 atoms, 40 k-points, bands at 4 k-points): 28 s on 4 vCPUs (AMD EPYC).", "Our DFT code, r²SCAN DFPT Γ-point phonons, permittivity and Born charges with their ground state (16 atoms, 60 k-points, 180-point k-mesh for the density and further k-points of its own for the field's response): 4.5 min on 16 vCPUs (AMD EPYC).", "pydefect, finite-size charge corrections, 46 runs: 2 to 4 s each on 4 vCPUs, summing to 1.9 min.", "Its runs, timed or not, include those on the perfect crystal, and any on an element, but not those behind its hull of competing phases."]}}